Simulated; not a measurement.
{"subject": "Diffusion of one Ti adatom on Pt(100)", "series": ["Adatoms on Pt(100), in which the adatom changes", "Ti adatoms on metals' fcc (100) faces, in which the substrate's metal changes"], "substrate": "The cell has Pt₈₀ and one adatom, in 11.10 × 11.10 Å at 90°, and is 23.4 Å high. It was cut from the fcc crystal (a = 3.926 Å in r²SCAN+rVV10), with close-packed rows along x, and its lowest 32 atoms are held. The clean slab was relaxed in each semilocal method, also from one random shake, which found nothing lower by over 0.02 eV. No other reconstruction was tried, whatever the real face does.", "method": {"r²SCAN+rVV10": "Plane-wave PAW in the DFT code, with a cutoff of 570 eV (the middle of a smooth one), 3 × 3 k-points centred on Γ, Gaussian smearing of 0.15 eV extrapolated to zero, and a dipole correction. Sites and saddles were run without spin, unless a test of each found a lower magnetic state. Each site and saddle is converged to 0.03 eV/Å on DFT's own forces, and each saddle's DFT curvature along its path is negative or nearly zero, unless a doubt says otherwise. Forces had an SCF tolerance of 1e-6 eV an atom, which is looser than the default. Each energy had the default, and the program's search for lower electronic states.", "PBEsol": "Converged in the same way at its own lattice constant (-0.2%), with a cutoff of 420 eV. Its points began at r²SCAN+rVV10's, and it had no search of its own for other sites or paths.", "RPBE": "Converged in the same way at its own lattice constant (+1.7%), with a cutoff of 420 eV. Its points began at r²SCAN+rVV10's, and it had no search of its own for other sites or paths.", "search": "The learned potential PET-MAD-S v1.6.0 and then PET-OMAD-S v1.0.0, corrected to this case's 14 r²SCAN+rVV10 points, proposed the structures. From 5 unlike places it found 1 site and traced 1 path between sites, and 2 exchanges with one surface atom, of which DFT followed the lowest if it came within about 0.6 eV of the hops. Every energy here is DFT's, but which sites a saddle joins, and the stability of each point in other directions, rest on that corrected potential.", "left_out": "The energies have no zero-point or thermal part, and no spin–orbit coupling. The cell is neutral, and the surface has no defects but those named."}, "known_errors": ["Against 87 measured barriers on flat faces, mostly of metals, r²SCAN+rVV10's median error is 26% (0.08 eV), more often too high than too low, which misses our mark of 20%. Between cases that share an adatom or a substrate and differ by over 0.1 eV, it has the right order in 169 of 186 pairs, with a mean error of 47% of the mean difference. The measurements have errors too, and those of different laboratories sometimes differ severalfold. On the 67 that all three have, the median errors are 25% in r²SCAN+rVV10, 26% in PBEsol and 19% in RPBE.", "Against 26 measured adsorption energies of metal atoms, nearly all on metals, r²SCAN+rVV10's median error is 26% (0.53 eV; always guessing the measured median gives 15%), and it binds too strongly in 21. That misses our mark of 10%.", "A harder search from other starts, begun on another potential, was made for 24 random cases of this sort. It changed none of 31 barriers by over 0.03 eV, and 2 more had a value in only one of the searches. Rearranged structures are only met by chance, and it met one over 0.1 eV below the usual search's lowest in 1 of those cases. In one its lowest site was 1.6 eV (20%) higher.", "In 15 random cases on flat metals, two more layers with a finer k-mesh and more vacuum changed barriers by a mean of 0.01 eV (2% of their mean size) and at most 0.03 eV, and adsorption energies by a mean of 0.04 eV (1% or less of their mean size) and at most 0.14 eV. In 1 case the larger cell gave no barrier. In one more the two cells' lowest sites were unlike structures, 2.8 eV apart.", "In 11 random cases on flat metals, a wider cell changed barriers by a mean of 0.01 eV (3% of their mean size) and at most 0.07 eV, and adsorption energies by a mean of 0.04 eV (1% of their mean size) and at most 0.11 eV. In one more the two cells' lowest sites were unlike structures, 1.1 eV apart."], "meanings": "An adsorption energy is from the clean slab and the free atom, and is negative where the atom binds. A barrier for hopping is the highest saddle on the lowest route that was found from the adatom's lowest site to a copy of it, less that site's energy. A structure counts as rearranged, and not as a site, if an atom of the slab has left its place, or if the adatom lies over 2 Å below where it would touch the slab from above (by covalent radii). In an exchange the adatom takes a surface atom's place, and that atom becomes the adatom. Its barrier also counts from the lowest site.", "doubts": ["Some of these results are doubtful; see the notes after them."], "energies_eV": {"barrier for hopping, in the easiest direction": {"r²SCAN+rVV10": 1.442, "PBEsol": 1.373, "RPBE": 1.314}, "barrier for exchange with a surface atom": {"r²SCAN+rVV10": 0.543, "PBEsol": 0.634, "RPBE": 0.382}, "adsorption energy": {"r²SCAN+rVV10": -7.767, "PBEsol": -8.446, "RPBE": -7.252}, "adsorption energy in the rearranged structure": {"r²SCAN+rVV10": -7.821}}, "agreement_between_methods": ["The barrier for hopping spans 0.128 eV among these 3 methods, or 9% of their mean size.", "The adsorption energy spans 1.194 eV among these 3 methods, or 15% of their mean size.", "Of the easiest hop and exchange, exchange is lower in r²SCAN+rVV10, PBEsol and RPBE.", "They agree on the sign of each energy that more than one of them gives."], "rates_per_second": {"about": "At 25, 100, 250 and 400 °C, for crossing one copy of that saddle from the site that its barrier counts from, by transition-state theory with no tunnelling or recrossing. Every method takes r²SCAN+rVV10's prefactors, which treat the adatom alone, on a held slab, as a quantum harmonic oscillator. The prefactors haven't been checked against measurements, and an error of 0.1 eV in a barrier changes a rate 49-fold at 25 °C and 5.6-fold at 400 °C.", "hopping, in the easiest direction": {"prefactor": "3.9e12, 3.9e12, 3.9e12, 3.9e12 (from vibrations of 5.9, 5.9 and 8.0 THz at the site, and 7.5 and 9.4 THz across the saddle)", "r²SCAN+rVV10": "1.6e-12, 1.3e-7, 5.0e-2, 6.2e1", "PBEsol": "2.4e-11, 1.1e-6, 2.3e-1, 2.0e2", "RPBE": "2.4e-10, 6.9e-6, 8.5e-1, 5.7e2", "fastest_over_slowest": "1.5e2, 54, 17, 9.1"}, "exchange with a surface atom": {"prefactor": "3.9e12, 3.9e12, 3.9e12, 3.9e12 (assumed to be that for hopping in the easiest direction, so these rates may be tenfold off or more)", "r²SCAN+rVV10": "2.6e3, 1.8e5, 2.3e7, 3.3e8", "PBEsol": "7.4e1, 1.1e4, 3.0e6, 7.0e7", "RPBE": "1.3e6, 2.7e7, 8.1e8, 5.4e9", "fastest_over_slowest": "1.8e4, 2.5e3, 2.7e2, 77"}}, "routes_in_r²SCAN+rVV10": {"barrier for hopping, in the easiest direction": "Routes of this height span the whole plane. On the corrected potential one of them has 1 move, of 2.8 Å, and advances by (0.0, 2.8) Å.", "barrier for exchange with a surface atom": "On the corrected potential the Pt atom that is pushed out ends 3.7 Å from where the adatom was."}, "sites_and_saddles_in_r²SCAN+rVV10": {"lowest site": {"place": "a fourfold hollow", "nearest_neighbours_A": "2 Pt at 2.41, 2 Pt at 2.42", "height_over_the_clean_slab's_outermost_atom_A": 1.47, "most_displaced_atom_of_the_slab": "Pt, by 0.18 Å", "adatom's_Bader_charge_e": 1.53, "adatom's_Hirshfeld_moment_muB": 0.0, "change_in_the_work_function_eV": -0.84, "atoms_around_the_adatom_A": "Ti 0.00 0.00 0.00; Pt 1.44 -1.44 -1.30; Pt -1.44 1.44 -1.30; Pt 1.44 1.44 -1.30; Pt -1.44 -1.44 -1.30; Pt 0.00 0.00 -3.32"}, "saddle of the hop": {"energy_over_the_lowest_site_eV": 1.442, "place": "a bridge", "nearest_neighbours_A": "2 Pt at 2.23", "height_over_the_clean_slab's_outermost_atom_A": 1.64, "most_displaced_atom_of_the_slab": "Pt, by 0.21 Å", "adatom's_Bader_charge_e": 1.43, "adatom's_Hirshfeld_moment_muB": 0.0, "change_in_the_work_function_eV": -1.01, "adatom's_rough_share_of_the_motion_along_the_path": 0.91, "atoms_around_the_adatom_A": "Ti 0.00 0.00 0.00; Pt 1.58 0.00 -1.57; Pt -1.58 0.00 -1.57; Pt 1.39 2.76 -1.56; Pt 1.39 -2.76 -1.56; Pt -1.39 2.76 -1.56; Pt -1.39 -2.76 -1.56; Pt 0.00 -1.36 -3.49; Pt 0.00 1.36 -3.49"}, "saddle of the exchange": {"energy_over_the_lowest_site_eV": 0.543, "nearest_neighbours_A": "1 Pt at 2.32, 2 Pt at 2.39, 1 Pt at 2.64, 1 Pt at 2.69", "height_over_the_clean_slab's_outermost_atom_A": 0.95, "most_displaced_atom_of_the_slab": "Pt, by 1.27 Å, with its neighbours 1 Ti at 2.32, 2 Pt at 2.55 Å", "adatom's_Bader_charge_e": 1.56, "adatom's_Hirshfeld_moment_muB": 0.0, "change_in_the_work_function_eV": -0.32, "adatom's_rough_share_of_the_motion_along_the_path": 0.31, "atoms_around_the_adatom_A": "Ti 0.00 0.00 0.00; Pt -1.64 -1.64 -0.06; Pt -1.16 1.92 -0.82; Pt 1.92 -1.17 -0.82; Pt 1.77 1.77 -0.83; Pt 0.32 0.32 -2.65; Pt -2.36 0.37 -2.74; Pt 0.37 -2.36 -2.74; Pt -0.92 -3.93 -0.91; Pt -3.93 -0.92 -0.91"}, "end of the exchange": {"nearest_neighbours_A": "1 Pt at 2.41, 3 Pt at 2.67, 2 Pt at 2.68, 1 Pt at 2.72", "height_over_the_clean_slab's_outermost_atom_A": 0.05, "most_displaced_atom_of_the_slab": "Pt, by 2.39 Å, with its neighbours 1 Ti at 2.41, 2 Pt at 2.61 Å", "place": "in the place of the atom that it pushed out", "adatom's_Bader_charge_e": 1.68, "adatom's_Hirshfeld_moment_muB": 0.0, "change_in_the_work_function_eV": -0.29, "atoms_around_the_adatom_A": "Ti 0.00 0.00 0.00; Pt -1.30 -1.30 1.57; Pt 1.29 -1.41 -1.86; Pt -1.42 1.29 -1.86; Pt 1.32 1.32 -1.92; Pt 2.68 -0.04 -0.02; Pt -0.04 2.68 -0.02; Pt -1.41 -1.41 -1.85; Pt 0.00 -2.96 0.03; Pt -2.96 0.00 0.03; Pt 2.73 2.73 -0.04; Pt -0.06 -0.06 -3.90; Pt 2.75 -2.84 -0.02; Pt -2.84 2.75 -0.02; Pt -2.87 -2.87 0.00"}}, "clean_surface": {"work_function_eV": {"r²SCAN+rVV10": 5.83, "PBEsol": 5.8, "RPBE": 5.51}, "top_layer's_d_band_centre_from_the_Fermi_level_eV": {"r²SCAN+rVV10": {"Pt": -2.22}}}, "free_atom": {"moment_muB": {"r²SCAN+rVV10": 4.0, "PBEsol": 4.0, "RPBE": 3.7}, "note": "Each is that method's lowest state, while the real atom has 2 unpaired electrons (by ASE's table)."}, "notes_on_the_results": {"doubts": ["The search met a structure in which the atom has gone beneath the surface, or displaced or reacted with its atoms, and which is 0.06 eV lower in r²SCAN+rVV10. So any barriers are those of a metastable adatom. In r²SCAN+rVV10 that structure is the exchange's end."]}, "run_times": ["r²SCAN+rVV10 relaxation of a bulk metal in the DFT code (1 atoms): 10 s on 8 vCPUs (AMD EPYC).", "r²SCAN+rVV10 relaxation of a clean slab (80 atoms): 942 s on 16 vCPUs (AMD EPYC).", "search for sites and paths on the learned potential PET-MAD-S v1.6.0 (81 atoms): 175 s on 8 vCPUs (Intel Xeon).", "r²SCAN+rVV10 single points that steer the search in the DFT code, 3 runs (81 atoms): 21 to 25 s each on one H100.", "search for sites and paths on the learned potential PET-OMAD-S v1.0.0, corrected to the DFT points so far, 3 runs (81 atoms): 76 to 177 s each on 8 vCPUs (AMD EPYC, Intel Xeon).", "r²SCAN+rVV10 points that settle a minimum, and its search for lower states, in the DFT code, 2 runs (81 atoms): 57 to 61 s each on one H100.", "r²SCAN+rVV10 points that settle a saddle, and its search for lower states, in the DFT code, 2 runs (81 atoms): 68 to 75 s each on one H100.", "r²SCAN+rVV10 single point of a clean slab, with the search for lower states, in the DFT code (80 atoms): 872 s on 16 vCPUs (AMD EPYC).", "r²SCAN+rVV10 states of a free atom in the DFT code (1 atoms): 54 s on 8 vCPUs (AMD EPYC).", "r²SCAN+rVV10 single points for the adatom's vibrations in the DFT code, 2 runs (81 atoms): 28 to 30 s each on one H100.", "PBEsol relaxation of a bulk metal in the DFT code (1 atoms): 7 s on 8 vCPUs (AMD EPYC).", "PBEsol relaxation of a clean slab, 2 runs (80 atoms): 21 to 359 s each on 16 vCPUs (AMD EPYC).", "PBEsol single point of a clean slab, with the search for lower states, in the DFT code (80 atoms): 288 s on 16 vCPUs (AMD EPYC).", "PBEsol states of a free atom in the DFT code (1 atoms): 24 s on 8 vCPUs (AMD EPYC).", "PBEsol points that settle a minimum, and its search for lower states, in the DFT code (81 atoms): 27 s on one H100.", "PBEsol points that settle a saddle, and its search for lower states, in the DFT code, 2 runs (81 atoms): 41 s each on one H100.", "RPBE relaxation of a bulk metal in the DFT code (1 atoms): 8 s on 8 vCPUs (AMD EPYC).", "RPBE relaxation of a clean slab, 2 runs (80 atoms): 20 to 306 s each on 16 vCPUs (AMD EPYC).", "RPBE single point of a clean slab, with the search for lower states, in the DFT code (80 atoms): 298 s on 16 vCPUs (AMD EPYC).", "RPBE states of a free atom in the DFT code (1 atoms): 65 s on 8 vCPUs (AMD EPYC).", "RPBE points that settle a minimum, and its search for lower states, in the DFT code (81 atoms): 31 s on one H100.", "RPBE points that settle a saddle, and its search for lower states, in the DFT code, 2 runs (81 atoms): 41 to 73 s each on one H100."]}